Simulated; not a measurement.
{"formula": "TmAgPb", "space_group": "P-62m", "property": "electric field gradients and quadrupole couplings", "method": {"name": "r²SCAN", "program": "our DFT code", "known_error": "In our tests on 74 crystals, 83 quadrupole couplings of various elements lay typically 10% from the measured ones, and within 25% four times in five, though small ones can be far off."}, "notes": ["The gradients are for atoms at rest. Vzz is the tensor's principal value of largest size. A site's number counts its element's sites in the structure's order.", "Spin–orbit coupling is left out, which can move the gradients at and beside Pb. In our tests it moved some heavy elements' by next to nothing, and Bi's in Bi₂Se₃ by over half.", "We haven't compared a gradient at Pb1 and Pb2 with measurement, so the known error doesn't cover it.", "In our tests on five metals of lanthanides with 4f in the core, each relaxed in both codes, our DFT code's and VASP's gradients at atoms other than the lanthanide and Pt differed by up to a quarter, and small ones and their asymmetries by more.", "The remaining notes are on the crystal's structure and ground state.", "A real form can lie above another if it is made at high pressure or temperature. DFT can also misrank two forms, as r²SCAN puts rutile above anatase, and hcp Co above bcc.", "Tm is calculated as trivalent, with its 4f electrons held in the core, so their moment and levels are left out. Its PAW file is pslibrary's, regenerated with an added f projector that was set by agreement with VASP.", "The ground state's values with spin–orbit coupling are our DFT code's without it, plus the changes that VASP finds in r²SCAN, since our DFT code can't add it with our PAW files that hold 4f electrons in the core."], "caution": "Some of these results are doubtful; see the notes after them.", "structure": {"cell": {"a": 7.436, "c": 4.475}, "sites": [["Tm", "3f", 0.4275, 0, 0], ["Ag", "3g", 0.7527, 0, 0.5], ["Pb", "1a", 0, 0, 0], ["Pb", "2d", "1/3", "2/3", 0.5]], "relaxed_in": "r²SCAN", "starting_structure": "a calculated one from the Materials Project"}, "values": {"sites": {"Tm": {"Vzz_1e21_V_per_m2": null}, "Ag": {"Vzz_1e21_V_per_m2": -0.8, "asymmetry": 0.09, "Vzz_axis": "at right angles to c"}, "Pb1": {"Vzz_1e21_V_per_m2": 6.45, "asymmetry": 0.0}, "Pb2": {"Vzz_1e21_V_per_m2": -20.1, "asymmetry": 0.0}}}, "ground_state": {"method": "r²SCAN", "program": "our DFT code", "energy_above_hull_meV_per_atom": 22, "magnetic_order_without_4f_moments": "none"}, "notes_on_the_results": {"notes": ["In 10²¹ V/m², Vzz comes out as +7.15 (asymmetry 0.90) at Tm. That isn't given as a value, since the 4f electrons are frozen as a round shell, which leaves out their own gradient.", "Among the atoms of Ag, Vzz lies along 3 different directions.", "By Löwdin's projections, Ag's d orbitals hold 9.80 electrons, and dxy + dx²−y² − (dxz + dyz)/2 − dz² is −0.01, with z along the axis of Vzz. These counts move charge from anions to cations, so they compare only between sites with like neighbours, and to about 0.03 electron. A positive imbalance makes Vzz more positive, but uneven p orbitals, which aren't counted, often outweigh it.", "At Pb1 and Pb2, a coarser mesh of k-points may change the gradient by up to a quarter, or by 0.04 × 10²¹ V/m² where it is small.", "Where the asymmetry is near 1, Vzz's sign and axis say little.", "The remaining notes are on the crystal's structure and ground state.", "The crystal lies 22 meV per atom above another structure of this formula, one built by analogy with a form of HoAgPb, in space group P6_3mc."]}, "run_times": {"this_property": ["Our DFT code, r²SCAN single point with electric field gradients (9 atoms, 2,178 k-points): 29 s on 16 vCPUs (AMD EPYC).", "Our DFT code, r²SCAN single point with electric field gradients (9 atoms, 1,134 k-points): 49 s on 4 vCPUs (AMD EPYC).", "Our DFT code, r²SCAN single point (9 atoms, 539 k-points): 39 s on 4 vCPUs (AMD EPYC).", "Together these used 14 vCPU-minutes."]}}